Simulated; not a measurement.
{"formula": "HfTiCAs", "space_group": "P-3m1", "property": "optical response and colour of a metal", "method": {"name": "r²SCAN", "program": "dft", "known_error": "In our tests on 21 metals, its reflectance near 633 nm missed the measured one by 4 percentage points in the median, but by 19 to 28 in copper, TiN and AuAl₂, and in an earlier test by 38 in VN."}, "notes": ["The spectrum is that of independent particles, without local fields or spin–orbit coupling. The free electrons' damping isn't calculated, but taken as 0.1 eV. The transitions between bands are smeared by 0.1 eV, and their lifetimes, which would smooth peaks and dips, are left out.", "A reflectance is a flat surface's at normal incidence, and the colour is that of its mirror reflection in daylight. They and ε are means over polarisations. The film is free-standing and has that mean ε, and the sunlight is AM1.5G. The sphere is far smaller than the wavelength, and a value for a range is a mean over photon energy.", "The lowest plasmon is taken as the first energy at which ε₁ rises through zero with an ε₂ under 2, or under 5 if that zero is sharp. The strongest peak of energy loss can lie far higher. Over 8 eV ε₁ often grazes zero, so the plasmon can be many eV wide, and another zero could have counted. Its energy hasn't been tested against measurement."], "structure": {"cell": {"a": 3.343, "c": 12.046}, "sites": [["Hf", "2d", "1/3", "2/3", 0.1041], ["Ti", "2d", "1/3", "2/3", 0.407], ["C", "1a", 0, 0, 0], ["C", "1b", 0, 0, 0.5], ["As", "2d", "1/3", "2/3", 0.7367]], "relaxed_in": "r²SCAN", "starting_structure": "a calculated one from the Open Quantum Materials Database"}, "values": {"unscreened_plasma_energy_of_free_electrons_eV": 4.07, "least_unscreened_plasma_energy_over_polarisations_eV": 2.61, "polarisation_of_plasmon_and_onset": "across c", "lowest_plasmon_eV": 20.49, "interband_onset_eV": null, "reflectance_percent": {"450 nm": 43, "550 nm": 45, "633 nm": 43, "650 nm": 44}, "permittivity_at_633_nm": {"ε1": 8.1, "ε2": 15}, "interband_ε2": {"0.5 eV": 23, "0.75 eV": 12, "1 eV": 13, "1.25 eV": 15, "1.5 eV": 16, "2 eV": 15, "3 eV": 14, "5 eV": 11}, "colour_CIELAB": {"L*": 73, "a*": -2, "b*": 1, "C*": 2}, "sunlight_absorbed_by_an_opaque_piece_percent": 51, "daylight_through_a_10_nm_film_percent": 26, "width_of_hyperbolic_range_eV": 0.09, "absorption_of_a_small_sphere_in_water_um2_per_um3": {"400 to 700 nm": 12, "700 to 1350 nm": 7.1}, "mean_interband_ε2_from_800_to_2500_nm": 14}, "ground_state": {"method": "r²SCAN", "program": "dft", "energy_above_hull_meV_per_atom": 45, "magnetic_order": "none"}, "notes_on_the_results": {"notes": ["The free electrons' plasma energy is 4.07 eV (4.6 across c and 2.6 along c). The plasmon is given for light polarised across c, where the crystal conducts best. That polarisation's ε₁ first rises through zero at 1.23 eV, but with an ε₂ of 14 that is too damped to count as a plasmon. The lowest zero that is sharp, or has little loss, is the plasmon at 20.49 eV.", "Up to 8 eV, the mean ε₂ of the transitions between bands has a local peak of 17 at 2.3 eV. For light polarised across c, the ε₂ of the transitions between bands is already over 1 at 0.3 eV, the lowest energy that is looked at, so no onset is given. A clear window, in which it stays under 1 just above the plasmon, is looked for only where the plasmon lies under 5 eV.", "At 633 nm, by axis, ε is 5.8 + 12i across c and 13 + 22i along c. Depending on the polarisation, it reflects 40% across c and 50% along c, a contrast of 10 points.", "The absorption of a small sphere of it in water has no strong, clear peak between 0.5 and 5 eV, but rises to 46 μm² per μm³ by 5 eV. The sphere's plasmon needs ε₁ near −3.5 and a small ε₂.", "From 0.78 eV to 0.87 eV the crystal is hyperbolic: ε₁ is negative for one polarisation and positive for another, and in both larger in size than ε₂. The loss matters least at 0.84 eV, where ε is −19 + 16i across c and 15 + 13i along c. Its lower end is set by the positive ε₁, and just beyond it ε is 12 + 12i along c. Its upper end is set by the negative ε₁, and just beyond it ε is −15 + 16i across c."]}, "run_times": {"this_property": ["r²SCAN single point with independent-particle optics (8 atoms, 676 k-points, 115 bands, k·p interpolation between the k-points): 2.2 min on 4 vCPUs (Intel Xeon)."]}}